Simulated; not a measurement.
{"fragment": "AlH2F", "formula": "AlH2F", "face": "RuAl(100)", "about": "Part of a network of reactions for the thermal atomic layer deposition of RuAl on itself. The slab was cut from the crystal at rev-vdW-DF2's lattice (a = 2.993 Å), and is 8.8 Å thick, with its lowest 57% of atoms held and Al outermost. In rev-vdW-DF2 it had the lowest surface energy of 8 endings of 5 low-index faces that aren't polar, each in its smallest cell, at chemical potentials midway between those of the film's equilibria with its two neighbouring solids. In rev-vdW-DF2's tests of this slab with Cl, CO and an adatom, a finer k-mesh than the energies' moved an energy of adsorption by up to 0.02 eV (0.9%), a wider cell (where the site was the same) by 0.02 eV (0.9%), and more held layers by 0.02 eV (1.2%), where the percentages are of those energies' mean size.", "method": "Plane-wave PAW DFT. rev-vdW-DF2 made the structures and vibrations, from starts that learned potentials proposed, and r²SCAN+rVV10, optB88-vdW and RPBE are single points on those structures. optB88-vdW is close kin to rev-vdW-DF2, so their agreement shows little, and RPBE has no dispersion, so it binds large fragments too weakly. A star marks what is adsorbed. Each fragment is alone in its cell on a clean face, where a film that grows is crowded and rough. Energies are electronic, with no zero-point energy unless they say so. The slab is Al48Ru36, with its lowest 48 atoms held, in a cell of 1.07 nm² by 25 Å, with a dipole correction. Its k-mesh is 2×2 shifted for structures and 3×3 for energies, which are extrapolated from a Gaussian smearing of 0.2 eV. Each energy had a search for lower electronic states. rev-vdW-DF2's also tested for a magnet, and the other methods have spin only where it found one. Free molecules and solids were relaxed in rev-vdW-DF2 too, in cells and meshes of their own, and each method has one cutoff for them and the slab. Atoms count as bonded within 1.22 times the sum of their covalent radii plus 0.1 Å, and hollows of different stacking aren't told apart. Wavenumbers are with the slab held still, so by the reduced mass the stretch of a bond to one of its atoms is too low, by up to about half where that atom is much the lighter.", "search": "The learned potential PET-MAD relaxed 40 starts, which were made by docking it at random sites. It then tried 16 changes to the lowest. Another learned potential relaxed 96 more starts. DFT relaxed 3 of the proposed structures.", "known_errors": ["Against 9 binding energies of H, O and small molecules on Ru, Rh and Ir, derived from measurements, the mean absolute error was 0.33 eV (29% of the mean size) in rev-vdW-DF2, 0.49 (43%) in r²SCAN+rVV10, 0.33 (29%) in optB88-vdW and 0.29 (25%) in RPBE. In rev-vdW-DF2, all of them were too strong. RPBE's error is mostly that of NH₃ and two alkanes, which it binds too weakly or not at all. In rev-vdW-DF2, 7 differences between them of over 0.2 eV (0.61 on average) were 25% off, and 100% had the right sign. So rev-vdW-DF2 missed our pass mark (0.2 eV and 25%, with differences under 50% off and 85% right in sign). Trends between faces are barely tested. No measured case had a halogen, a precursor or a large ligand, or was on Mo or a compound.", "In all 26 whole reactions that were checked against tabulated enthalpies (of metal halides, carbonyls and RuO₄), all four methods put the way from the gaseous precursor to the film too far uphill, by a mean 1.6 to 1.9 eV a molecule (47% to 57% of the mean size). Their spread doesn't show this error, and how it's shared among the steps is unknown.", "A random 75 early fragments were searched again, about three times as hard and from another seed. In rev-vdW-DF2 that found a state over 0.1 eV lower (3% of a mean formation energy) in 6 of them, by at most 0.8 eV. The larger ones among them had had about 50 to 65 starts on PET-MAD, where later ones have 112."], "first_starts_that_became_something_else_on_PET-MAD": {"AlHF* + H*": 9}, "adsorption_energy_eV": {"reaction": "AlH2F(g) → AlH2F*", "rev-vdW-DF2": -2.37, "r²SCAN+rVV10": -2.67, "optB88-vdW": -2.38, "RPBE": -1.9, "range": "0.77 eV, 33% of their mean size (0.30 eV without RPBE)", "signs": "agree"}, "formation_energy_eV": {"reaction": "Al(solid) + HF(g) + 0.5 H2(g) → AlH2F*", "rev-vdW-DF2": -2.81, "r²SCAN+rVV10": -2.99, "optB88-vdW": -3.05, "RPBE": -2.32, "range": "0.73 eV, 26% of their mean size (0.24 eV without RPBE)", "signs": "agree"}, "desorption": {"about": "Whole, by detailed balance with an ideal gas, assuming that every collision sticks with no barrier, on 15 sites a nm². It may react sooner. The adsorbate's atoms vibrate harmonically on a rigid slab, with imaginary modes and those under 50 cm⁻¹ raised to that, which understates the entropy of what is loosely bound.", "°C": [200, 300, 400], "rev-vdW-DF2_zero_point_change_on_adsorbing_eV": 0.07, "free_energy_of_adsorption_at_10_Pa_eV": {"rev-vdW-DF2": [-1.03, -0.76, -0.49], "r²SCAN+rVV10": [-1.32, -1.05, -0.79], "optB88-vdW": [-1.03, -0.76, -0.5], "RPBE": [-0.56, -0.29, -0.03]}, "log10_rate_constant_per_s": {"rev-vdW-DF2": [-6.9, -2.7, 0.3], "r²SCAN+rVV10": [-10.0, -5.2, -1.9], "optB88-vdW": [-6.9, -2.7, 0.3], "RPBE": [-1.9, 1.5, 3.8], "range": [8.1, 6.7, 5.7], "range_without_RPBE": [3.1, 2.5, 2.2]}}, "in_rev-vdW-DF2": {"bonded": "Al to 4 Al and 1 Ru; F to 1 Al; H to 1 Al", "bonds_to_the_slab_Å": {"Al1–Al(s)": [2.58, 2.7, 2.89, 2.98], "Al1–Ru(s)": [2.6], "F2–Al(s)": [1.88], "H3–Al(s)": [1.77]}, "own_bonds_Å": {"Al1–F2": 1.84, "Al1–H3": 1.75, "Al1–H4": 1.6}, "bader_charge_e": -0.43, "bader_charges_e": {"Al1": 2.09, "F2": -0.96, "H3": -0.85, "H4": -0.71}, "work_function_eV": {"clean": 3.36, "with_it": 3.88}, "d_band_centre_of_the_bonded_atoms_when_clean_eV": -1.24, "largest_move_of_a_slab_atom_Å": 0.37, "wavenumbers_cm-1": "142 174 208 267 313 453 487 536 678 1265 1299 1826", "poses_and_their_eV_above_it_on_the_structures_mesh": [["Al to 4 Al and 1 Ru; F to 1 Al; H to 1 Al", 0.0], ["Al to 4 Al and 1 Ru; H to 1 Al (×2)", 0.09]], "structure_Å": "Al1 0.00 0.00 1.70; F2 1.73 0.55 1.98; H3 0.27 -1.72 1.89; H4 -0.91 0.46 2.93; Ru(s) -0.12 0.20 -0.89; Al(s) -0.57 2.40 0.01; Al(s) 2.10 0.66 0.14; Al(s) -2.34 -0.23 0.01; Al(s) 0.32 -2.03 0.15"}, "run_times": ["a search for a fragment's poses with the learned potential PET-MAD (88 atoms): 118 s on 16 vCPUs (AMD EPYC).", "relaxations with a learned potential, and not DFT (88 atoms): 11 s on one shared H100.", "rev-vdW-DF2 relaxation of a slab, 4 runs (84 to 88 atoms): 28 to 91 s each on 16 vCPUs (AMD EPYC).", "rev-vdW-DF2 single point on a slab, with a search for lower electronic states, 4 runs (84 to 88 atoms): 19 to 560 s each on 16 vCPUs (AMD EPYC).", "r²SCAN+rVV10 single point on a slab, with a search for lower electronic states, 2 runs (84 to 88 atoms): 89 to 308 s each on 16 vCPUs (AMD EPYC, Intel Xeon).", "optB88-vdW single point on a slab, with a search for lower electronic states, 2 runs (84 to 88 atoms): 42 to 125 s each on 16 vCPUs (AMD EPYC, Intel Xeon).", "RPBE single point on a slab, with a search for lower electronic states, 2 runs (84 to 88 atoms): 21 to 46 s each on 16 vCPUs (AMD EPYC).", "rev-vdW-DF2 force constants of an adsorbate by finite differences in the DFT code (88 atoms): 229 s on 16 vCPUs (AMD EPYC)."]}